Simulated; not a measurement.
{"formula": "Sr2MnZrSe5", "space_group": "Cmc2_1", "property": "relaxed structure and formation energy", "method": {"name": "r²SCAN+rVV10", "program": "dft", "known_error": "On compounds with a large volume per atom in our tests, it missed measured formation enthalpies by 0.06 eV per atom and volumes by 1.7% on average. Its competing phases and elements may have used one too. Put on one zero, their energies agreed within 0.13 meV per atom in nine of ten, but about one magnetic run in fifty ended in another state."}, "notes": ["A learned potential took the relaxation's first steps, and DFT finished it. No distortion of lower symmetry was looked for, except any that an order of spins or orbitals brings, so the crystal may be unstable against one.", "The hull is built from a list of measured and predicted phases of these elements, in the same method. Most of those were relaxed by a learned potential and then loosely by DFT, which in a few left the potential's cell as it was.", "In our tests the cohesive energies of 22 transition metals missed by 0.4 eV per atom on average, and a compound carries its elements' errors in proportion.", "A label such as Sr1 counts that element's sites, in the structure's order.", "Our list of phases has no other structure of this formula, so none was compared.", "Its gap is called direct or indirect in the zone of the magnetic cell, which is twice as large as the crystal's primitive cell and folds its bands.", "Without a U, the gap in r²SCAN+rVV10 of a compound with moments on an open d shell can be several times too narrow.", "r²SCAN+rVV10 can choose the wrong magnetic order, or give one to a crystal that really has none."], "values": {"formation_energy_eV_per_atom": -1.77, "energy_above_hull_meV_per_atom": 22, "cohesive_energy_eV_per_atom": 4.75, "band_gap_eV": 0.76, "gap_is_direct": false, "least_direct_gap_eV": 0.81, "density_g_per_cm3": 5.1, "volume_Å3_per_atom": 25.89, "magnetic_order": "antiferromagnetic", "kind_of_order_is_decided_in_this_method": true, "net_moment_μB_per_formula_unit": 0.0, "dimensions_of_bonding": 3, "is_polar": true, "nearest_neighbours_Å": {"Mn–Se": 2.44, "Zr–Se": 2.64, "Sr–Se": 3.05}, "neighbours": {"Sr1": "8 Se at 3.05 to 3.64 Å", "Sr2": "8 Se at 3.05 to 3.55 Å", "Mn": "4 Se (1 at 2.44, 2 at 2.49 and 1 at 2.59 Å) [MnSe₄, with angles of 98, 101, 110 and 121°]", "Zr": "6 Se at 2.64 to 2.77 Å [ZrSe₆ octahedron, angles 85 to 96°]", "Se1": "2 Mn at 2.49 Å, 1 Zr at 2.71 Å and 2 Sr at 3.36 and 3.55 Å", "Se2": "2 Zr at 2.73 Å (96° apart) and 3 Sr (1 at 3.15 and 2 at 3.25 Å)", "Se3": "1 Mn at 2.59 Å, 2 Zr at 2.77 Å and 3 Sr (1 at 3.25 and 2 at 3.64 Å)", "Se4": "1 Zr at 2.64 Å and 4 Sr (2 at 3.12 and 2 at 3.18 Å)", "Se5": "1 Mn at 2.44 Å and 4 Sr at 3.05 Å"}, "shortest_distances_of_other_pairs_Å": {"Mn–Zr": 3.51}, "lowest_mixture_of_other_formulas": [{"formula": "SrZrSe3", "space_group": "Pnma", "share_of_atoms": 0.556, "formation_energy_eV_per_atom": -1.897, "structure_is_from": "the Materials Project"}, {"formula": "MnSe", "space_group": "P6_3/mmc", "share_of_atoms": 0.222, "formation_energy_eV_per_atom": -0.93, "structure_is_from": "the Materials Project"}, {"formula": "SrSe", "space_group": "Fm-3m", "share_of_atoms": 0.222, "formation_energy_eV_per_atom": -2.388, "structure_is_from": "the Materials Project"}], "energy_above_that_mixture_meV_per_atom": 22}, "structure": {"cell": {"a": 4.069, "b": 17.805, "c": 12.866}, "sites": [["Sr", "4a", 0, 0.1062, 0], ["Sr", "4a", 0, 0.1257, 0.365], ["Mn", "4a", 0, 0.4404, 0.2364], ["Zr", "4a", 0, 0.2098, 0.6571], ["Se", "4a", 0, 0.0594, 0.6255], ["Se", "4a", 0, 0.2826, 0.0155], ["Se", "4a", 0, 0.3028, 0.3023], ["Se", "4a", 0, 0.3575, 0.6768], ["Se", "4a", 0, 0.5017, 0.4056]], "relaxed_in": "r²SCAN+rVV10", "before_relaxation": {"source": "a calculated one from the Alexandria database", "space_group": "Cmc2_1", "cell": {"a": 4.105, "b": 18.111, "c": 12.901}, "sites": [["Sr", "4a", 0, 0.1092, 0], ["Sr", "4a", 0, 0.1233, 0.363], ["Mn", "4a", 0, 0.4338, 0.2393], ["Zr", "4a", 0, 0.2076, 0.6565], ["Se", "4a", 0, 0.0587, 0.628], ["Se", "4a", 0, 0.2851, 0.0149], ["Se", "4a", 0, 0.3015, 0.3047], ["Se", "4a", 0, 0.3547, 0.6759], ["Se", "4a", 0, 0.4993, 0.4044]]}}, "notes_on_the_results": {"notes": ["Through its 8 Se, Sr1 shares faces with 3 Sr, edges with 3 Sr, 2 Mn and 3 Zr, and corners with 4 Sr, 2 Mn and 3 Zr. Through its 8 Se, Sr2 shares faces with 3 Sr and 1 Zr, edges with 3 Sr and 2 Zr, and corners with 4 Sr, 5 Mn and 2 Zr. Through its 4 Se, Mn shares edges with 2 Sr and 2 Zr, and corners with 7 Sr and 2 Mn (Mn–Se–Mn 110°). Through its 6 Se, Zr shares a face with 1 Sr, edges with 5 Sr, 2 Mn and 2 Zr, and corners with 5 Sr.", "The formation energy is relative to fcc Sr (ferromagnetic in r²SCAN+rVV10, unlike the real metal; the moments lower that metal by about 8 meV per Sr atom), antiferromagnetic δ-Mn (lower in r²SCAN+rVV10 than its usual form), ω-Zr (lower in r²SCAN+rVV10 than its usual form) and trigonal Se."]}, "run_times": {"relaxation_and_ground_state": ["The learned potential PET-OMat, first guess at the structure, which DFT may not use (18 atoms): 9 s on 4 vCPUs (AMD EPYC).", "r²SCAN+rVV10 single point (18 atoms, 20 k-points, spin-polarised): 38 s on 4 vCPUs (AMD EPYC).", "r²SCAN+rVV10 single point, 14 runs (spin-polarised): from 24 s (18 atoms, 81 k-points, light settings) to 1.9 min (36 atoms, 40 k-points, light settings) on 16 vCPUs (AMD EPYC), summing to 12 min.", "r²SCAN+rVV10 relaxation, 2 runs (spin-polarised): 66 s (18 atoms, 81 k-points, 7 steps) and 90 s (36 atoms, 24 k-points, 5 steps) on 16 vCPUs (AMD EPYC).", "r²SCAN+rVV10 single point with band energies, 3 runs (36 atoms, 48 k-points, spin-polarised): from 2.8 min (bands at 26 k-points) to 5.2 min (bands at 79 k-points) on 16 vCPUs (AMD EPYC), summing to 12 min.", "Together these used 7.1 vCPU-hours."]}}